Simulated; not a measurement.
{"formula": "Ca2Ni2Rh3B4", "space_group": "Fmmm", "property": "orbital make-up of the electronic states", "method": {"name": "r²SCAN, with Löwdin's projections of the states", "program": "our DFT code", "known_error": "In our tests on 61 crystals, our DFT code and VASP agreed within 0.05 eV on a centre and 1 point on a share nine times in ten, but another choice of orbitals often changes a share by 10 to 60% of itself, and typically moves a centre by 0.1 eV, or by 0.3 for an early metal's d and 0.7 for a metal's p."}, "notes": ["Our DFT code projects the states on free atoms' orbitals, made orthogonal by Löwdin's method, and our own script averages over energy, so counts and shares are approximate.", "A shell's centre is the mean energy of the middle 80% of its filled states, over all its element's atoms, and its marks are the means around their 10% and 90% points. Its count includes its share of the bonds, so a formally empty shell has one too.", "Energies are from the Fermi level, and states are counted down to −12 eV, or −17 for B 2p. A shell may have gaps between its marks, so its centre is a mean and needn't be a level. Weight in a distant band can pull a mark far out, and the centre too.", "Densities of states are of both spins, and are converged to about 5%, except beside narrow peaks and in dips. Those at the Fermi level are averaged over about 0.1 eV, so beside a steep edge they take in its tail.", "The rest of the states lies in shells that aren't named, such as most elements' outer s, or in no orbital, as between the atoms. Most metals' empty p shells aren't projected on, so their neighbours' counts and shares take in part of that weight.", "The empty d shell of Ca is projected on for the shares, and not for the counts.", "The d shell of Ca is wide enough to take in part of the neighbours' states, so its weight at the Fermi level can be too high."], "structure": {"cell": {"a": 5.325, "b": 9.977, "c": 10.788}, "sites": [["Ca", "8i", 0, 0, 0.3517], ["Ni", "8e", 0.25, 0.25, 0], ["Rh", "4a", 0, 0, 0], ["Rh", "8f", 0.25, 0.25, 0.25], ["B", "16m", 0, 0.1621, 0.126]], "relaxed_in": "r²SCAN", "starting_structure": "a calculated one, made by putting other elements into a structure from the Materials Project or the Crystallography Open Database and relaxing it with the learned potential PET-OMat"}, "values": {"filled_shells": {"Ni 3d": {"electrons_per_atom": 8.8, "centre_eV": -2.36, "lower_mark_eV": -4.4, "upper_mark_eV": -1.2}, "Rh 4d": {"electrons_per_atom": 8.3, "centre_eV": -3.74, "lower_mark_eV": -6.6, "upper_mark_eV": -1.7}, "B 2p": {"electrons_per_atom": 2.6, "centre_eV": -4.07, "lower_mark_eV": -6.5, "upper_mark_eV": -1.0}}, "states_at_the_fermi_level_per_eV_per_atom": 0.33, "mean_states_per_eV_per_atom_in_ranges_from_the_fermi_level": {"−1.5 to 0 eV": 0.38, "−0.3 to 0 eV": 0.31, "0 to 0.3 eV": 0.29, "0 to 1.5 eV": 0.37}, "shares_at_the_fermi_level_percent": {"Ni 3d": 36, "Rh 4d": 25, "B 2p": 24, "Ca 3d": 6, "the rest": 8}, "states_at_the_fermi_level_per_eV_per_atom_of_its_element": {"Ca 3d": 0.12, "Ni 3d": 0.66, "Rh 4d": 0.31, "B 2p": 0.22}}, "ground_state": {"method": "r²SCAN", "program": "our DFT code", "energy_above_hull_meV_per_atom": 28, "magnetic_order": "none"}, "notes_on_the_results": {"notes": ["Within 1.5 eV of the Fermi level the density of states, per eV and atom and averaged over about 0.1 eV, is highest (0.92) at the lower end of that range. Within 1.5 eV of the Fermi level it is lowest (0.17) at −0.40 eV."]}, "run_times": {"this_property": ["Our DFT code, r²SCAN single point with density of states, 2 runs (11 atoms, 8×8×8 k-mesh, 15×15×15 k-mesh for the density of states): 29 to 31 s each on 16 vCPUs (AMD EPYC).", "Of these, the runs added for the analysis of the shells (methods run: r²SCAN) used 7.7 vCPU-minutes.", "Of these, the runs added for the analysis of the Fermi level (methods run: r²SCAN) used 8.3 vCPU-minutes.", "A calculation may also rest on runs that weren't added for it."]}}